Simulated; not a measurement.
{"formula": "Bi2(SO4)(TeO3)2", "space_group": "C2/c", "property": "lattice thermal conductivity", "of": {"temperature_K": 300}, "method": {"name": "the phonons' Boltzmann equation with three-phonon, four-phonon and isotope scattering, and wave-like tunnelling between branches, on forces from r²SCAN", "program": "The DFT code, phono3py 4.13 and FourPhonon 1.3, with our own scripts for the force constants", "known_error": "In our tests near 300 K, some in PBEsol, crystals that were too anharmonic for this method or had imaginary modes came out at 0.3 to 4 times the measured value."}, "notes": ["The crystal is taken as perfectly ordered, and any mixing of its elements on one kind of site, as in a solid solution, would usually lower the conductivity, and greatly if their masses differ widely.", "Wavevectors q are in the reciprocal axes of the conventional cell.", "The vibrations are calculated without spin–orbit coupling, which can shift them with such heavy atoms.", "The remaining notes are on the crystal's structure and ground state.", "With spin–orbit coupling a gap in r²SCAN is usually too narrow, so it needn't be nearer the real one than the gap without."], "caution": "Some of these results are doubtful; see the notes after them.", "structure": {"cell": {"a": 15.829, "b": 7.563, "c": 8.117, "beta": 112.79}, "sites": [["Bi", "8f", 0.1814, 0.1479, 0.1436], ["Te", "8f", 0.1139, 0.4263, 0.4647], ["S", "4e", 0, 0.8979, 0.25], ["O", "8f", 0.0128, 0.214, 0.9083], ["O", "8f", 0.0833, 0.0093, 0.2988], ["O", "8f", 0.1244, 0.3703, 0.2461], ["O", "8f", 0.1957, 0.2665, 0.6218], ["O", "8f", 0.2013, 0.3879, 0.0056]], "relaxed_in": "r²SCAN", "starting_structure": "a calculated one from the Materials Cloud three-dimensional crystals database, as copied in the data set Massive Atomic Diversity"}, "values": {"conductivity_W_per_m_K": null}, "ground_state": {"method": "r²SCAN", "program": "dft", "energy_above_hull_meV_per_atom": 0, "magnetic_order": "none"}, "notes_on_the_results": {"notes": ["The conductivity isn't settled, since the calculation gives its phonons a mean width of 9.4% of their frequencies, which is too wide for the method, whose limit is 8%. That width may be the method's error, since the crystal has stiff bonds, with phonons up to 1150 cm⁻¹, and where such bonds swing, as in a molecular ion, this method can overstate four-phonon scattering. Without four-phonon scattering, whose calculated rates are unsure once they are so high, the mean width would be 3.9%. The fitted force constants give no imaginary phonon.", "The solution itself came to 0.74 W/(m K), as a mean over directions. That and the figures below may be far off, and count as no values. In our tests, crystals that were too anharmonic mostly came out at 0.4 to 0.9 times their measured conductivities, but CuI at 4 times. The force constants were fitted to the forces in 70 randomly displaced supercells, with Born charges found by perturbation theory with r²SCAN.", "By direction, the solution came to 0.58 W/(m K) along a, 0.64 along b and 1.00 along c, and its principal values are 0.57, 0.64 and 1.02. The lowest lies 10° from a.", "The heat capacity is 2.08 MJ/(m³ K). In displacements as large as classical thermal motion's, the cubic forces are 14% of the harmonic ones. The strongest bonds set that figure, which says little of a loosely held atom. Over all the modes, most of which carry little heat, the phonons' widths are on average 9.4% of their frequencies, and would be 3.9% without four-phonon scattering. Four-phonon collisions make 34% of the scattering of those that carry the heat.", "Half of the heat is carried by phonons below 33 cm⁻¹, and nine tenths below 391, in a spectrum that reaches 1150 and whose widest gap runs from 773 to 975. Half is carried by free paths of over 7.2 nm, in modes that hold 0.54% of the heat capacity. Half is carried by phonons that are faster than 1.8 km/s, and half by those that live longer than 3.4 ps. These medians follow whichever modes still carry the heat, so more scattering can raise them.", "By frequency, in steps of 100 cm⁻¹ from zero, the shares of the heat are 78, 7, 3, 2, 3, 0 and 4%, with 2% above 700. By branch, counted from the lowest at each wavevector, the first 6 carry 15, 30, 21, 3, 1 and 1%, and the other 84 together 30%.", "These are the 8 modes with the largest shares of the heat on this mesh of 210 wavevectors, each with its number of equivalent wavevectors, its frequency, speed and lifetime, and their joint share: branch 3 at q = (1/3, 0, 0), ×2, 27 cm⁻¹, 3.5 km/s, 12 ps, 5.8%; branch 3 at q = (0, 0, 1/5), ×2, 35 cm⁻¹, 3.6 km/s, 8.9 ps, 5.5%; branch 2 at q = (0, 1/7, 0), ×2, 14 cm⁻¹, 2.2 km/s, 30 ps, 4.8%; branch 2 at q = (1/3, 0, −1/5), ×2, 19 cm⁻¹, 2.1 km/s, 15 ps, 2.9%; branch 2 at q = (1/3, 1/7, −1/5), ×4, 21 cm⁻¹, 1.8 km/s, 10 ps, 2.5%; branch 2 at q = (0, 0, 1/5), ×2, 20 cm⁻¹, 2.1 km/s, 13 ps, 2.5%; branch 2 at q = (1/3, 0, 0), ×2, 16 cm⁻¹, 2.0 km/s, 15 ps, 2.5%; branch 3 at q = (1/3, 0, −1/5), ×2, 31 cm⁻¹, 3.0 km/s, 5.7 ps, 2.4%. The modes nearest Γ also stand for the longer waves that the mesh misses, so their shares, and those of the lowest frequencies, depend on the mesh. The four-phonon rates are sampled at random, so the lifetime and share of a mode that is scattered mostly that way can be far off.", "It would be 46% higher without four-phonon scattering, the same with one isotope of each element, and the same by relaxation times, which treat every collision as resisting the flow. Tunnelling between modes gives 47% of it, or 0.35 W/(m K), which is left out of the shares of the heat above. Our own correction for the longest sound waves, which phono3py's mesh samples poorly, gives 10% of the conductivity. In grains of 100 nm, whose walls scatter every phonon, it is 0.69 W/(m K), or 93% as much. That includes 0.35 W/(m K) of tunnelling, which was calculated again with the walls' scattering added to the modes' widths. Of the heat in those grains, tunnelling aside, half is carried below 35 cm⁻¹ and nine tenths below 452, and the lowest three branches carry 61%. With tunnelling, the conductivity within such a grain is 0.54 W/(m K) along a, 0.60 along b and 0.93 along c. Tunnelling isn't calculated again for the mean values without four-phonon scattering and with one isotope of each element, but is held at 0.35 W/(m K).", "By the fitted force constants, the lowest optical mode at Γ is 42 cm⁻¹, moving the atoms mostly along a, with 73% of its kinetic energy on Bi, 13% on Te and 12% on O; and the lowest mode of the waves that double the cell, at the zone-boundary point q = (1, 0, 0), is 21 cm⁻¹, moving the atoms mostly along b, with 49% of its kinetic energy on Bi, 33% on Te and 18% on O. Under 40 cm⁻¹ the fit can be off by tens of cm⁻¹, and can hide a weak instability. A mode can be low because its atoms are heavy, so these shares needn't show which atom is held most loosely.", "At 300 K its phonons are strongly damped. Heat then also shifts their frequencies, which is left out, and can change the value by a third or more. The widths and the four-phonon share may be too high, and the conductivity too low, since the crystal has stiff bonds, with phonons up to 1150 cm⁻¹, and where such bonds swing, as in a molecular ion, this method can overstate four-phonon scattering.", "A separate calculation of its harmonic spectrum, by frozen waves, found no imaginary mode at its own wavevectors.", "The remaining notes are on the crystal's structure and ground state.", "Without spin–orbit coupling, a wide gap in r²SCAN of an oxide of Bi is typically within about 10% of the measured edge of absorption."]}, "run_times": {"this_property": ["Drawing of randomly displaced supercells: 3 s on 4 vCPUs (AMD EPYC).", "r²SCAN single point, 74 runs: from 10 s (90 atoms, 4 k-points) to 2.0 min (150 atoms, 4 k-points) on 16 vCPUs (AMD EPYC), summing to 34 min.", "r²SCAN DFPT permittivity and Born charges with their ground state (30 atoms, 3×3×3 k-mesh, further k-points of its own for the field's response): 28 s on 16 vCPUs (AMD EPYC).", "phono3py and FourPhonon, phonon Boltzmann transport with three-phonon scattering and randomly sampled four-phonon processes, after a fit of force constants to given forces (30 atoms, 210 three-phonon q-points): 10 min on 16 vCPUs (Intel Xeon).", "Together these used 12 vCPU-hours."]}}